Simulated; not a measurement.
{"formula": "Mg4PdAu5", "space_group": "C2/m", "property": "Mössbauer parameters", "of": {"nucleus": "197Au"}, "method": {"name": "r²SCAN", "program": "dft", "known_error": "Those of linear gold(I) were 11 to 38% too small, and those of square-planar gold(III) up to 1.9 mm/s off, most of all where the measured one is near zero."}, "notes": ["Spin–orbit coupling is left out, which can move the gradients at and beside Au. In our tests it moved some heavy elements' by next to nothing, and Bi's in Bi₂Se₃ by over half.", "Where the asymmetry is near 1, the signs and Vzz's axis say little.", "The line was fitted to shifts from −1.47 to +2.45 mm/s, so one outside that range may be further off."], "caution": "Some of these results are doubtful; see the notes after them.", "structure": {"cell": {"a": 14.857, "b": 4.371, "c": 5.644, "beta": 111.53}, "sites": [["Mg", "4i", 0.1973, 0, 0.1047], ["Mg", "4i", 0.4068, 0, 0.6703], ["Pd", "2a", 0, 0, 0], ["Au", "2c", 0, 0, 0.5], ["Au", "4i", 0.2067, 0, 0.6106], ["Au", "4i", 0.3949, 0, 0.1532]], "relaxed_in": "r²SCAN", "starting_structure": "a calculated one from the Alexandria database"}, "values": {"sites": {"Au1": {"isomer_shift_mm_per_s": null, "quadrupole_splitting_mm_per_s": -1.29, "Vzz_1e21_V_per_m2": -10.9, "asymmetry": 0.85, "Vzz_axis": "along c (towards a neighbouring Pd)"}, "Au2": {"isomer_shift_mm_per_s": null, "quadrupole_splitting_mm_per_s": -0.74, "Vzz_1e21_V_per_m2": -6.71, "asymmetry": 0.47, "Vzz_axis": "along a (along its bonds to Au and Mg)"}, "Au3": {"isomer_shift_mm_per_s": null, "quadrupole_splitting_mm_per_s": -0.78, "Vzz_1e21_V_per_m2": -6.56, "asymmetry": 0.88, "Vzz_axis": "along b"}}}, "ground_state": {"method": "r²SCAN", "program": "dft", "energy_above_hull_meV_per_atom": 30, "magnetic_order": "none"}, "notes_on_the_results": {"notes": ["The parameters are for atoms at rest. Velocities are for the γ ray of 77.3 keV. The splitting has the sign of eQVzz, for the ground level's tabulated quadrupole moment Q of +547 mb (Stone, IAEA, INDC(NDS)-0833, 2021). A site's number counts its element's sites in the structure's order.", "At Au1 the isomer shift comes out as +1.19 mm/s.", "At Au2 the isomer shift comes out as +3.58 mm/s.", "At Au2, a coarser mesh of k-points changes the quadrupole splitting by 0.05 mm/s.", "At Au3 the isomer shift comes out as +3.54 mm/s.", "At Au3, a coarser mesh of k-points changes the quadrupole splitting by 0.04 mm/s.", "By Löwdin's projections in the DFT code, Au1's d orbitals hold 9.79 electrons, and dxy + dx²−y² − (dxz + dyz)/2 − dz² is +0.01, with z along the axis of Vzz; Au2's d orbitals hold 9.82 electrons, and dxy + dx²−y² − (dxz + dyz)/2 − dz² is 0.00, with z along the axis of Vzz; Au3's d orbitals hold 9.82 electrons, and dxy + dx²−y² − (dxz + dyz)/2 − dz² is +0.01, with z along the axis of Vzz. These counts move charge from anions to cations, so they compare only between sites with like neighbours, and to about 0.03 electron. A positive imbalance makes Vzz more positive, but uneven p orbitals, which aren't counted, often outweigh it.", "The isomer shift is against a source in Pt, from the density at the nucleus by a straight line that is fitted to the measured shifts of 12 sites. It misses those by nearly a fifth of their range, so the shift isn't given as a value."]}, "run_times": {"this_property": ["r²SCAN single point with electric field gradients (10 atoms, 2,560 k-points): 58 s on 16 vCPUs (Intel Xeon).", "r²SCAN single point with electric field gradients on a coarser k-mesh as a check (10 atoms, 1,125 k-points): 73 s on 4 vCPUs (Intel Xeon).", "r²SCAN single point (10 atoms, 540 k-points): 17 s on 16 vCPUs (AMD EPYC).", "Together these used 25 vCPU-minutes."]}}